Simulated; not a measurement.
{"formula": "C12H18N4O2", "space_group": "C2/c", "property": "Bader charges", "method": {"name": "r²SCAN+rVV10, with Bader's analysis of the density", "program": "our DFT code", "known_error": "In our tests on over 100 crystals, our DFT code's and VASP's mean charges of an element differed by 0.01 e in the median, and by about 0.3 e at most, in perchlorates, where our DFT code's match a calculation with all the electrons."}, "notes": ["Sites are numbered by element in the order of the structure's list, and are given only where an element's atoms differ by 0.05 e or more.", "A Bader charge is not an oxidation state: in a salt it's usually smaller, and in an alloy it also counts how the atoms share the space.", "Our own script averages the atoms' charges, and gives any maximum of the density on a bond between two like atoms of a non-metal or metalloid to those atoms.", "The remaining notes are on the crystal's structure and ground state.", "In a crystal of molecules, the gap in r²SCAN+rVV10 was typically 35 to 45% narrower than by G₀W₀ in our tests."], "structure": {"cell": {"a": 15.589, "b": 9.235, "c": 9.148, "beta": 118.66}, "sites": [["C", "8f", 0.005, 0.203, 0.3328], ["C", "8f", 0.0329, 0.2175, 0.9657], ["C", "8f", 0.0587, 0.1594, 0.5937], ["C", "8f", 0.1313, 0.4786, 0.2721], ["C", "8f", 0.1555, 0.3264, 0.2394], ["C", "8f", 0.2232, 0.4331, 0.875], ["H", "8f", 0.0773, 0.2404, 0.9075], ["H", "8f", 0.0881, 0.4738, 0.3376], ["H", "8f", 0.0871, 0.4665, 0.6529], ["H", "8f", 0.1084, 0.1201, 0.7172], ["H", "8f", 0.1716, 0.0488, 0.4561], ["H", "8f", 0.1975, 0.2667, 0.3552], ["H", "8f", 0.1988, 0.3328, 0.175], ["H", "8f", 0.2028, 0.3202, 0.8788], ["H", "8f", 0.2312, 0.0656, 0.1864], ["O", "8f", 0.2231, 0.0162, 0.9586], ["N", "8f", 0.0668, 0.2447, 0.1317], ["N", "8f", 0.0819, 0.1517, 0.4675]], "relaxed_in": "r²SCAN+rVV10", "starting_structure": "a measured one from the Crystallography Open Database"}, "values": {"mean_charges_e": {"C": 0.46, "H": 0.11, "O": -1.21, "N": -1.29}, "charges_of_unlike_sites_e": {"C1": 1.06, "C2": 0.36, "C3": 0.45, "C4": 0.02, "C5": 0.34, "C6": 0.54, "H1": 0.1, "H2": 0.01, "H3": 0.02, "H4": 0.12, "H5": 0.62, "H6": 0.07, "H7": 0.07, "H8": 0.0, "H9": 0.03}, "mean_basin_volumes_Å3": {"C": 8.5, "H": 5.6, "O": 16.3, "N": 13.1}}, "ground_state": {"method": "r²SCAN+rVV10", "program": "our DFT code", "energy_above_hull_meV_per_atom": 173, "magnetic_order": "none"}, "notes_on_the_results": {"notes": ["The remaining notes are on the crystal's structure and ground state.", "Its volume ends 6% smaller than in the measured structure from which it began. The calculation leaves out thermal and zero-point expansion."]}, "run_times": {"this_property": ["Our DFT code, r²SCAN+rVV10 single point with Bader charges (72 atoms, 4×4×4 k-mesh): 31 s on 16 vCPUs (Intel Xeon)."]}}